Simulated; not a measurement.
{"formula": "SrPd5Sb3", "space_group": "Cmcm", "property": "Mössbauer parameters", "of": {"nucleus": "121Sb"}, "method": {"name": "r²SCAN", "program": "dft", "known_error": "In our tests its isomer shifts missed 16 measured ones by 0.5 mm/s on average, and its quadrupole couplings missed 83 measured ones of various elements, three of them Sb's, by 10% in the median."}, "notes": ["The parameters are for atoms at rest. Velocities are for the γ ray of 37.13 keV. The coupling is eQVzz, for the ground level's tabulated quadrupole moment Q of −543 mb (Stone, IAEA, INDC(NDS)-0833, 2021). A site's number counts its element's sites in the structure's order.", "The isomer shift is against InSb, from the density at the nucleus by a straight line that is fitted to the measured shifts of 16 sites. In our tests that line put InSb itself at +0.47 mm/s, and not at zero. How well it ranks similar crystals hasn't been tested.", "Spin–orbit coupling is left out, which can move the gradients at and beside Sb. In our tests it moved some heavy elements' by next to nothing, and Bi's in Bi₂Se₃ by over half."], "caution": "Some of these results are doubtful; see the notes after them.", "values": {"sites": {"Sb1": {"isomer_shift_mm_per_s": 1.33, "quadrupole_coupling_mm_per_s": 1.84, "Vzz_1e21_V_per_m2": -4.2, "asymmetry": 0.2, "Vzz_axis": "along a"}, "Sb2": {"isomer_shift_mm_per_s": 1.54, "quadrupole_coupling_mm_per_s": 0.93, "Vzz_1e21_V_per_m2": -2.12, "asymmetry": 0.3, "Vzz_axis": "at 30° to its shortest bond (to Pd)"}}, "mean_isomer_shift_mm_per_s": 1.47}, "structure": {"cell": {"a": 4.172, "b": 13.823, "c": 13.268}, "sites": [["Sr", "4c", 0, 0.1635, 0.25], ["Pd", "4a", 0, 0, 0], ["Pd", "8f", 0, 0.1937, 0.5695], ["Pd", "8f", 0, 0.4559, 0.1451], ["Sb", "4c", 0, 0.888, 0.25], ["Sb", "8f", 0, 0.378, 0.542]], "relaxed_in": "r²SCAN", "starting_structure": "a calculated one from the Alexandria database"}, "ground_state": {"method": "r²SCAN", "program": "dft", "energy_above_hull_meV_per_atom": 17, "magnetic_order": "none"}, "notes_on_the_results": {"notes": ["At Sb2, a coarser mesh of k-points changes the quadrupole coupling by 0.09 mm/s.", "By Löwdin's projections, Sb1's valence shell holds 1.55 s and 3.47 p electrons, of which the p orbital along the axis of Vzz holds 1.17 electrons, and the two across it 1.15 each on average; Sb2's valence shell holds 1.54 s and 3.51 p electrons, of which the p orbital along the axis of Vzz holds 1.17 electrons, and the two across it 1.17 each on average. These counts move charge from anions to cations, so they compare only between sites with like neighbours, and to about 0.03 electron. In our tests an imbalance of under 0.2 electron followed the gradient poorly. In a few test crystals an s electron was worth about −19 mm/s of shift, and a p electron +1."]}, "run_times": {"this_property": ["r²SCAN single point with electric field gradients, 2 runs (18 atoms): 17 s (240 k-points) and 51 s (576 k-points) on 16 vCPUs.", "r²SCAN single point (18 atoms, 240 k-points): 37 s on 16 vCPUs (Intel Xeon).", "Together these used 28 vCPU-minutes."]}}